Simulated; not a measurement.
{"formula": "CrSn(PO4)2", "space_group": "P2_1/m", "property": "orbital make-up of the electronic states", "method": {"name": "r²SCAN+U (U = 1 eV on Cr), with Löwdin's projections of the states", "program": "our DFT code", "known_error": "In our tests on eleven compounds of Cr to Ni, VASP's U, which acts on other orbitals than our DFT code's, gave the d states 1 to 9 points more of the valence edge, in one made the lowest empty state another band's, and moved the d states' centre up by up to 0.4 eV and the anion's p down by up to 0.6 in the five where those were compared, while another choice of orbitals often changes a share by 10 to 60% of itself."}, "notes": ["Our DFT code projects the states on free atoms' orbitals, made orthogonal by Löwdin's method, and our own script averages over energy, so counts and shares are approximate.", "A shell's centre is the mean energy of the middle 80% of its filled states, over all its element's atoms, and its marks are the means around their 10% and 90% points. Its count includes its share of the bonds, so a formally empty shell has one too.", "Energies are from the valence-band top, and states are counted down to −12 eV, or −17 for Sn 5s. A shell may have gaps between its marks, so its centre is a mean and needn't be a level. Weight in a distant band can pull a mark far out, and the centre too.", "The U lowers the filled states of the shell that it acts on and raises the empty ones, so these figures depend on its size.", "The shares of the highest filled and the lowest empty state are means over any states that are degenerate with them. Those within 0.3 eV can differ, since a flatter band nearby can outweigh that state.", "The rest of the states lies in shells that aren't named, such as most elements' outer s, or in no orbital, as between the atoms. Most metals' empty p shells aren't projected on, so their neighbours' counts and shares take in part of that weight.", "These states are calculated without spin–orbit coupling, which would split Sn 5p.", "The remaining notes are on the crystal's structure and ground state.", "In our tests on oxides, the gap in r²SCAN with a U missed measured ones by 0.5 eV on average, and was about as often too wide as too narrow.", "r²SCAN+U can choose the wrong magnetic order, or give one to a crystal that really has none."], "caution": "Some of these results are doubtful; see the notes after them.", "structure": {"cell": {"a": 4.934, "b": 6.034, "c": 9.96, "beta": 91.54}, "sites": [["Cr", "2e", 0.0912, 0.25, 0.2181], ["Sn", "2e", 0.4387, 0.25, 0.7174], ["P", "2e", 0.6085, 0.25, 0.4087], ["P", "2e", 0.8823, 0.25, 0.904], ["O", "2e", 0.1834, 0.25, 0.8701], ["O", "2e", 0.3051, 0.25, 0.3895], ["O", "2e", 0.6856, 0.25, 0.5597], ["O", "2e", 0.8532, 0.25, 0.053], ["O", "4f", 0.2741, 0.5554, 0.1687], ["O", "4f", 0.2556, 0.5457, 0.6591]], "relaxed_in": "r²SCAN+U (U = 1 eV on Cr)", "starting_structure": "a calculated one from the Materials Project"}, "values": {"filled_shells": {"Cr 3d": {"electrons_per_atom": 4.4, "centre_eV": -1.49, "lower_mark_eV": -5.9, "upper_mark_eV": 0.0}, "Sn 5s": {"electrons_per_atom": 0.6, "centre_eV": -10.75, "lower_mark_eV": -12.3, "upper_mark_eV": -6.8}, "Sn 5p": {"electrons_per_atom": 0.9, "centre_eV": -8.19, "lower_mark_eV": -10.9, "upper_mark_eV": -5.4}, "P 3p": {"electrons_per_atom": 1.0, "centre_eV": -7.98, "lower_mark_eV": -9.3, "upper_mark_eV": -5.5}, "O 2p": {"electrons_per_atom": 5.0, "centre_eV": -5.77, "lower_mark_eV": -9.2, "upper_mark_eV": -3.6}}, "shares_within_0.3_eV_of_the_valence_band_top_percent": {"Cr 3d": 81, "O 2p": 12, "P 3p": 1, "the rest": 6}, "shares_within_0.3_eV_of_the_conduction_band_bottom_percent": {"Sn 5s": 46, "O 2p": 16, "P 3p": 5, "Cr 3d": 3, "Sn 5p": 2, "the rest": 29}, "shares_of_the_highest_filled_state_percent": {"Cr 3d": 82, "O 2p": 13, "P 3p": 1, "the rest": 5}, "shares_of_the_lowest_empty_state_percent": {"Sn 5s": 45, "O 2p": 13, "P 3p": 5, "Cr 3d": 3, "Sn 5p": 1, "the rest": 33}}, "ground_state": {"method": "r²SCAN+U", "program": "our DFT code", "energy_above_hull_meV_per_atom": 95, "magnetic_order": "antiferromagnetic"}, "notes_on_the_results": {"notes": ["What a shell has below the lowest energy that is counted, as in the 2s bands of N, O and F, is left out, so its count can be short. That limit may run through a band here, so the marks and centres of Sn 5p may depend on it.", "The remaining notes are on the crystal's structure and ground state.", "The electrons with a U may settle in several states, and this is the lowest that a search found in this cell."]}, "run_times": {"this_property": ["Our DFT code, r²SCAN+U single point with density of states (48 atoms, 48 k-points, 384-point k-mesh for the density of states, spin-polarised): 7.8 min on 16 vCPUs (AMD EPYC)."]}}